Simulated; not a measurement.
{"formula": "Nd4MnOSe6", "space_group": "P6_3mc", "property": "lattice thermal conductivity", "of": {"temperature_K": 300}, "method": {"name": "the phonons' Boltzmann equation with three-phonon, four-phonon and isotope scattering but none by spins, and wave-like tunnelling between branches, on forces from r²SCAN", "program": "Our DFT code, phono3py 4.13 and FourPhonon 1.3, with our own scripts for the force constants", "known_error": "In our test of r²SCAN near 300 K on 7 crystals with such strongly damped phonons, it was typically a factor of 1.4 from the measured value, and mostly too low. None of those was a metal or a magnet, or held hydrogen."}, "notes": ["The conductivity is a mean over directions, for the perfect lattice as it is at 0 K, whether or not that survives to this temperature.", "The force constants were fitted to the forces in 58 randomly displaced supercells, with Born charges found by perturbation theory in our DFT code with PBEsol+U, on the crystal as relaxed in that, with a U of 3.9 eV on Mn.", "The forces are those of the antiferromagnetic state that was calculated, at 0 K. Heat that the spins carry is left out, and so is their scattering of phonons. That scattering would lower the lattice's part, above all where the spins are disordered. In our test at 300 K, MnF₂, MnO and MnTe, and NiO and Fe₂O₃ with a U, came out at 0.7 to 1.4 times their measured conductivities, but Cr₂O₃ at 3.4 times.", "The strongest bonds set the cubic forces' share, which says little of a loosely held atom.", "The carriers' medians are weighted by the heat that each mode carries, and that of the free path needn't be the product of the other two. These medians follow whichever modes still carry the heat, so more scattering can raise them.", "Branches are counted from the lowest at each wavevector.", "The phonons' mesh has 225 wavevectors, and a listed mode's share of the heat is that of all its equivalent wavevectors together. The modes nearest Γ also stand for the longer waves that the mesh misses, so their shares, and those of the lowest frequencies, depend on the mesh. The four-phonon rates are sampled at random, so the lifetime and share of a mode that is scattered mostly that way can be far off.", "Tunnelling between branches is in the conductivity, and is left out of the shares of the heat and of the medians.", "The 4f levels of Nd, which scatter phonons and hold heat in a real crystal, are left out.", "An element's sites are numbered in the order in which the structure lists them.", "The heat capacity and the diffusivity too are the vibrations' alone.", "Wavevectors q are in the reciprocal axes of the conventional cell.", "Our tests of these vibrations against measurement had no crystal with a partly filled 4f shell in the core.", "The remaining notes are on the crystal's structure and ground state.", "Nd is calculated as trivalent, with its 4f electrons held in the core, so their moment and levels are left out. Its PAW file is pslibrary's, regenerated with an added f projector that was set by agreement with VASP.", "r²SCAN can choose the wrong magnetic order, or give one to a crystal that really has none."], "caution": "Some of these results are doubtful; see the notes after them.", "structure": {"cell": {"a": 9.671, "c": 7.012}, "sites": [["Nd", "2b", "1/3", "2/3", 0], ["Nd", "6c", 0.2008, 0.7992, 0.454], ["Mn", "2a", 0, 0, 0.2851], ["O", "2b", "1/3", "2/3", 0.3355], ["Se", "6c", 0.1266, 0.8734, 0.0587], ["Se", "6c", 0.4689, 0.5311, 0.7381]], "relaxed_in": "r²SCAN", "starting_structure": "a measured one from the Crystallography Open Database"}, "values": {"conductivity_W_per_m_K": 0.53, "conductivity_by_axis_W_per_m_K": {"a": 0.47, "b": 0.47, "c": 0.65}, "isotopically_pure_conductivity_W_per_m_K": 0.54, "conductivity_in_100_nm_grains_W_per_m_K": 0.5, "conductivity_by_axis_within_one_100_nm_grain_W_per_m_K": {"a": 0.45, "b": 0.45, "c": 0.59}, "frequency_below_which_heat_is_carried_in_100_nm_grains_cm-1": {"50%": 52, "90%": 149}, "percent_of_heat_by_the_lowest_three_branches_in_100_nm_grains": 35, "lattice_thermal_diffusivity_mm2_per_s": 0.32, "isochoric_heat_capacity_MJ_per_m3_K": 1.66, "heat_carriers": {"median_free_path_nm": 4.7, "median_speed_km_per_s": 1.7, "median_lifetime_ps": 2.4, "percent_of_heat_capacity_that_carries_half_the_heat": 0.49}, "frequency_below_which_heat_is_carried_cm-1": {"50%": 38, "90%": 142}, "percent_of_heat_by_frequency_cm-1": {"0 to 20": 13, "20 to 40": 37, "40 to 60": 11, "60 to 80": 10, "80 to 100": 5, "100 to 120": 9, "120 to 140": 5, "140 to 160": 3, "160 to 180": 4, "over 180": 3}, "percent_of_heat_by_branch": {"1": 6, "2": 23, "3": 12, "4": 1, "5": 14, "6": 2, "7 to 72": 43}, "modes_that_carry_the_most_heat": [{"branch": 2, "at": "q = (1/5, 0, 1/9)", "equivalent_wavevectors": 12, "frequency_cm-1": 21, "speed_km_per_s": 2.0, "lifetime_ps": 11, "percent_of_heat": 9.8}, {"branch": 3, "at": "q = (0, 0, 1/9)", "equivalent_wavevectors": 2, "frequency_cm-1": 23, "speed_km_per_s": 4.3, "lifetime_ps": 15, "percent_of_heat": 8.3}, {"branch": 2, "at": "q = (1/5, 0, 0)", "equivalent_wavevectors": 6, "frequency_cm-1": 17, "speed_km_per_s": 2.0, "lifetime_ps": 14, "percent_of_heat": 7.9}, {"branch": 5, "at": "q = (1/5, 0, 1/9)", "equivalent_wavevectors": 12, "frequency_cm-1": 38, "speed_km_per_s": 3.2, "lifetime_ps": 2.4, "percent_of_heat": 5.5}, {"branch": 5, "at": "q = (1/5, 0, 0)", "equivalent_wavevectors": 6, "frequency_cm-1": 33, "speed_km_per_s": 3.2, "lifetime_ps": 2.3, "percent_of_heat": 3.5}, {"branch": 5, "at": "q = (0, 0, 2/9)", "equivalent_wavevectors": 2, "frequency_cm-1": 45, "speed_km_per_s": 4.1, "lifetime_ps": 7.4, "percent_of_heat": 3.4}, {"branch": 11, "at": "q = (1/5, 0, 1/3)", "equivalent_wavevectors": 12, "frequency_cm-1": 70, "speed_km_per_s": 2.5, "lifetime_ps": 2.8, "percent_of_heat": 2.9}, {"branch": 2, "at": "q = (0, 0, 1/9)", "equivalent_wavevectors": 2, "frequency_cm-1": 11, "speed_km_per_s": 2.0, "lifetime_ps": 17, "percent_of_heat": 2.1}], "heat_capacity_weighted_anharmonic_linewidth_percent_of_frequency": 5.5, "cubic_forces_at_classical_thermal_displacements_percent_of_harmonic": 17, "four_phonon_percent_of_heat_carrying_phonons_scattering": 18, "tunnelling_percent_of_conductivity": 48}, "ground_state": {"method": "r²SCAN", "program": "our DFT code", "energy_above_hull_meV_per_atom": 18, "magnetic_order_without_4f_moments": "antiferromagnetic"}, "notes_on_the_results": {"notes": ["The conductivity would be 19% higher without four-phonon scattering, and unchanged in the relaxation-time approximation.", "Our own correction for the longest sound waves, which phono3py's mesh samples poorly, gives 7% of the conductivity.", "The grains' walls are taken to scatter every phonon. The conductivity in grains includes 0.26 W/(m K) of tunnelling, which was calculated again with the walls' scattering added to the modes' widths. The values by axis within one grain include tunnelling.", "Tunnelling isn't calculated again for the mean values without four-phonon scattering and with one isotope of each element, but is held at 0.25 W/(m K).", "By the fitted force constants, the lowest optical mode at Γ is 23 cm⁻¹, moving the atoms mostly perpendicular to c, with 72% of its kinetic energy on Nd (68% on Nd1) and 28% on Se (28% on Se2); and the lowest mode of the waves that double the cell, at M, is 15 cm⁻¹, moving the atoms mostly perpendicular to c, with 67% of its kinetic energy on Nd (60% on Nd1) and 32% on Se (29% on Se2). Under 40 cm⁻¹ the fit can be off by tens of cm⁻¹, and can hide a weak instability. A mode can be low because its atoms are heavy, so these shares needn't show which atom is held most loosely.", "At 300 K its phonons are strongly damped. Heat then also shifts their frequencies, which is left out, and can change the value by a third or more.", "A separate calculation of its harmonic spectrum, by frozen waves, found no imaginary mode at its own wavevectors.", "The remaining notes are on the crystal's structure and ground state.", "Without a U, the gap in r²SCAN of a compound with moments on an open d shell can be several times too narrow."]}, "run_times": {"this_property": ["Drawing of randomly displaced supercells: 2 s on 4 vCPUs (AMD EPYC).", "Our DFT code, r²SCAN single point, 62 runs (spin-polarised): from 27 s (96 atoms, 2 k-points) to 5.7 min (120 atoms, 12 k-points) on 16 vCPUs (AMD EPYC), summing to 73 min.", "Our DFT code, PBEsol+U single point (24 atoms, 36 k-points, spin-polarised): 2.1 min on 4 vCPUs (Intel Xeon).", "Our DFT code, PBEsol+U single point (24 atoms, 96 k-points, spin-polarised): 57 s on 16 vCPUs (AMD EPYC).", "Our DFT code, PBEsol+U relaxation (24 atoms, 36 k-points, spin-polarised, 8 steps): 4.3 min on 16 vCPUs (AMD EPYC).", "Our DFT code, PBEsol+U single point with band energies, 2 runs (24 atoms, 96 k-points, spin-polarised): 1.8 min (bands at 50 k-points) and 2.2 min (bands at 48 k-points) on 16 vCPUs (AMD EPYC).", "Our DFT code, PBEsol+U DFPT permittivity and Born charges with their ground state (24 atoms, 36 k-points, 288-point k-mesh for the field's response in a reduced basis, spin-polarised): 12 min on 32 vCPUs (Intel Xeon).", "phono3py and FourPhonon, phonon Boltzmann transport with three-phonon scattering and randomly sampled four-phonon processes, after a fit of force constants to given forces (24 atoms, 225 three-phonon q-points): 3.0 min on 16 vCPUs (AMD EPYC).", "Together these used 29 vCPU-hours."]}}